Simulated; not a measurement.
{"material": "amorphous MgZrO₃ on Ge", "family": "amorphous insulators on silicon, germanium and other cubic channels", "design": {"channel": "Ge", "host": "Mg", "guest": "Zr", "share": 0.5, "nitrogen": 0}, "what": "one periodic stack of amorphous MgZrO₃ and Ge(001), with two interfaces", "formula": "Mg27Zr27Ge88O97", "method": "A stack is periodic, with two abrupt interfaces on Ge(001), and has no native oxide, interlayer, hydrogen or fixed charge. The insulator has just enough extra anions to take the electrons of the faces' cut bonds. The insulator was melted and quenched between the faces by the learned potential PET-MAD, with every mass set to 25 u, under restraints that keep the channel whole, its back bonds free of anions, the anions apart and the film unpolarised. Then r²SCAN relaxed it for up to about eight steps at one k-point, with the channel's inner planes held, and lined up the two sides by the potentials at their atoms. The insulator's edges are medians over 6 cells of the glass alone, which PET-MAD quenched and r²SCAN relaxed. They are from PBE0 with 1/ε∞ of exact exchange, in one snapshot of PET-MAD's zero-point and 300 K vibrations. The channel's edges are HSE06's at r²SCAN's lattice, with the valence edge raised as spin–orbit coupling raises r²SCAN's. The code is our DFT code, but for the channel's lattice and spin–orbit shift and the glass's ε∞, which are VASP's.", "check_against_measurements": {"summary": "This method failed its check, against internal photoemission from one group on 12 channels and photoemission from seven groups on silicon. Between channels, a change in the insulator's conduction edge over the channel's valence edge was 0.68 eV off (root mean square), where 0.5 was allowed and predicting no change gives 0.70. A change of insulator was 0.69 eV off for electrons, against 0.64, and 0.87 for holes, against 0.92. Without silica, both were about twice as far off as predicting no change. Against internal photoemission, the conduction edges of insulators other than silica lay 0.5 eV too low on silicon, on average, and 0.5 eV too high on germanium. Barriers for holes were 0.7 eV too high on average, and Al₂O₃'s and HfO₂'s on silicon 0.9 to 2.3 eV too high. Nine of the alloy channels weren't compared, SiGe among them. The channel's gap, which the barrier for electrons subtracts, is unchecked, as are the density, the permittivity and the bonds.", "properties": {}}, "caveats": ["The potential feels no long-range field, and it sets where the ions near the interface end up, and so the interface's dipole. Melting eight pairs again in r²SCAN moved their mean barriers by up to 0.7 eV, and the standard errors leave that out.", "A stack has a gap if r²SCAN gives it over 0.3 eV at its one k-point. The others are averaged in, and the mean is unsound if they are the majority.", "By our own rule, a cell is partly crystallised if its cations' strongest Bragg peak is over half a perfect crystal's. Glassy ones have 0.15 to 0.4 of it, and some lie between.", "The hybrid's gaps of these glasses can miss those of real films by about 2 eV either way. Silica's is 9.9 eV against a measured 8.9 (Afanas'ev and Stesmans, 2000)."], "this_stack": {"electron_barrier_ev": 2.959, "hole_barrier_ev": 2.386, "r2scan_gap_at_one_k_point_ev": 0.895}, "mean_of_all_stacks": {"electron_barrier_ev": 2.514, "hole_barrier_ev": 2.831, "percent_with_a_gap": 100.0}, "partly_crystallised": false, "strongest_bragg_peak_of_the_cations": 0.187, "mean_atom_of_the_channel_faces": {"bonds_to_insulator_anions": 2.0, "bonds_to_insulator_cations": 0.188, "bonds_along_the_face": 0.0, "share_with_under_four_bonds": 0.0}, "largest_force_left_ev_angstrom": 0.059, "quench_ps": 13.8, "structure_from_learned_potential": {"lattice_angstrom": [[11.361, 0.0, 0.0], [0.0, 11.361, 0.0], [0.0, 0.0, 31.716]], "sites_fractional": [["Ge", 0.976, 0.9997, 0.448], ["Ge", 0.2615, 0.2738, 0.4494], ["Ge", 0.9848, 0.4751, 0.4436], ["Ge", 0.2598, 0.774, 0.4502], ["Ge", 0.4812, 0.9814, 0.4592], ["Ge", 0.7641, 0.2731, 0.4487], ["Ge", 0.4802, 0.4815, 0.441], ["Ge", 0.7623, 0.7879, 0.4518], ["Ge", 0.1275, 0.3729, 0.3998], ["Ge", 0.3775, 0.1244, 0.4101], ["Ge", 0.1213, 0.8827, 0.4055], ["Ge", 0.37, 0.6343, 0.4038], ["Ge", 0.6279, 0.3757, 0.4008], ["Ge", 0.869, 0.1347, 0.4022], ["Ge", 0.6201, 0.8878, 0.406], ["Ge", 0.871, 0.6322, 0.408], ["Ge", 0.001, 0.2484, 0.3573], ["Ge", 0.2518, 0.0047, 0.3612], ["Ge", 0.9998, 0.7509, 0.3608], ["Ge", 0.2509, 0.505, 0.3581], ["Ge", 0.4997, 0.245, 0.3601], ["Ge", 0.7477, 0.0037, 0.3589], ["Ge", 0.5033, 0.7536, 0.36], ["Ge", 0.7519, 0.5068, 0.3592], ["Ge", 0.125, 0.125, 0.3134], ["Ge", 0.375, 0.375, 0.3134], ["Ge", 0.125, 0.625, 0.3134], ["Ge", 0.375, 0.875, 0.3134], ["Ge", 0.625, 0.125, 0.3134], ["Ge", 0.875, 0.375, 0.3134], ["Ge", 0.625, 0.625, 0.3134], ["Ge", 0.875, 0.875, 0.3134], ["Ge", 0.0, 0.0, 0.2687], ["Ge", 0.25, 0.25, 0.2687], ["Ge", 0.0, 0.5, 0.2687], ["Ge", 0.25, 0.75, 0.2687], ["Ge", 0.5, 0.0, 0.2687], ["Ge", 0.75, 0.25, 0.2687], ["Ge", 0.5, 0.5, 0.2687], ["Ge", 0.75, 0.75, 0.2687], ["Ge", 0.125, 0.375, 0.2239], ["Ge", 0.375, 0.125, 0.2239], ["Ge", 0.125, 0.875, 0.2239], ["Ge", 0.375, 0.625, 0.2239], ["Ge", 0.625, 0.375, 0.2239], ["Ge", 0.875, 0.125, 0.2239], ["Ge", 0.625, 0.875, 0.2239], ["Ge", 0.875, 0.625, 0.2239], ["Ge", 0.0, 0.25, 0.1791], ["Ge", 0.25, 0.0, 0.1791], ["Ge", 0.0, 0.75, 0.1791], ["Ge", 0.25, 0.5, 0.1791], ["Ge", 0.5, 0.25, 0.1791], ["Ge", 0.75, 0.0, 0.1791], ["Ge", 0.5, 0.75, 0.1791], ["Ge", 0.75, 0.5, 0.1791], ["Ge", 0.125, 0.125, 0.1343], ["Ge", 0.375, 0.375, 0.1343], ["Ge", 0.125, 0.625, 0.1343], ["Ge", 0.375, 0.875, 0.1343], ["Ge", 0.625, 0.125, 0.1343], ["Ge", 0.875, 0.375, 0.1343], ["Ge", 0.625, 0.625, 0.1343], ["Ge", 0.875, 0.875, 0.1343], ["Ge", 0.002, 0.9973, 0.0872], ["Ge", 0.2565, 0.2478, 0.0896], ["Ge", 0.003, 0.4963, 0.0896], ["Ge", 0.2532, 0.7512, 0.0863], ["Ge", 0.5049, 0.9956, 0.0872], ["Ge", 0.7557, 0.2486, 0.0903], ["Ge", 0.5015, 0.4967, 0.0891], ["Ge", 0.7515, 0.7528, 0.0891], ["Ge", 0.1332, 0.3727, 0.0457], ["Ge", 0.3828, 0.1269, 0.0437], ["Ge", 0.1321, 0.8811, 0.0395], ["Ge", 0.3897, 0.6279, 0.0422], ["Ge", 0.6319, 0.3717, 0.0466], ["Ge", 0.878, 0.1277, 0.0435], ["Ge", 0.6354, 0.8748, 0.0402], ["Ge", 0.8791, 0.6265, 0.0473], ["Ge", 0.0263, 0.2336, 0.0009], ["Ge", 0.2503, 0.0243, 0.9954], ["Ge", 0.0176, 0.7289, 0.0007], ["Ge", 0.2501, 0.5081, 0.0011], ["Ge", 0.5351, 0.2275, 0.0001], ["Ge", 0.7474, 0.0198, 0.9952], ["Ge", 0.5295, 0.7327, 0.9943], ["Ge", 0.7377, 0.5181, 0.0049], ["Zr", 0.3523, 0.1855, 0.8428], ["O", 0.2544, 0.2786, 0.8843], ["O", 0.3659, 0.3011, 0.7957], ["Mg", 0.9382, 0.6603, 0.7662], ["Mg", 0.5885, 0.0276, 0.8435], ["O", 0.5459, 0.5139, 0.4896], ["Mg", 0.1318, 0.2034, 0.9193], ["Mg", 0.5861, 0.6638, 0.6891], ["O", 0.2082, 0.7375, 0.4998], ["Mg", 0.5785, 0.0867, 0.7571], ["O", 0.4798, 0.1644, 0.7172], ["Zr", 0.3055, 0.5004, 0.6794], ["O", 0.3512, 0.4879, 0.7416], ["O", 0.8783, 0.325, 0.6873], ["Mg", 0.793, 0.1853, 0.7878], ["Zr", 0.0801, 0.1956, 0.5447], ["O", 0.9301, 0.8081, 0.5643], ["O", 0.984, 0.7286, 0.9473], ["Zr", 0.7447, 0.8747, 0.7363], ["O", 0.143, 0.1366, 0.9796], ["O", 0.5266, 0.1005, 0.6016], ["O", 0.4978, 0.6971, 0.7396], ["O", 0.6367, 0.6216, 0.9786], ["Mg", 0.478, 0.9688, 0.9258], ["O", 0.0735, 0.7203, 0.8744], ["Zr", 0.1259, 0.6739, 0.6237], ["O", 0.7201, 0.1116, 0.8867], ["O", 0.9847, 0.5149, 0.9034], ["Mg", 0.6128, 0.8663, 0.5467], ["Zr", 0.4827, 0.8534, 0.7771], ["Zr", 0.7886, 0.464, 0.831], ["O", 0.0259, 0.1129, 0.884], ["O", 0.8791, 0.3717, 0.4696], ["O", 0.4826, 0.7964, 0.9475], ["Mg", 0.4357, 0.4017, 0.5267], ["Zr", 0.4976, 0.5605, 0.7791], ["O", 0.9579, 0.3119, 0.565], ["O", 0.3645, 0.8787, 0.4725], ["Zr", 0.164, 0.0152, 0.6199], ["O", 0.4757, 0.7401, 0.552], ["O", 0.034, 0.5882, 0.5738], ["O", 0.7202, 0.3767, 0.8867], ["Zr", 0.8244, 0.3097, 0.6133], ["Zr", 0.0104, 0.3806, 0.7331], ["Mg", 0.1622, 0.5923, 0.5286], ["Mg", 0.7147, 0.7865, 0.8358], ["O", 0.0993, 0.3667, 0.7919], ["O", 0.2608, 0.4749, 0.9461], ["O", 0.8689, 0.9614, 0.702], ["O", 0.0175, 0.0507, 0.5789], ["O", 0.676, 0.7623, 0.4968], ["O", 0.4766, 0.3342, 0.8656], ["O", 0.2387, 0.5294, 0.6211], ["Zr", 0.1812, 0.7548, 0.738], ["O", 0.7985, 0.5566, 0.5352], ["O", 0.1894, 0.5106, 0.8619], ["O", 0.5659, 0.8799, 0.8795], ["O", 0.1248, 0.8463, 0.8038], ["Mg", 0.0383, 0.4586, 0.8431], ["Zr", 0.3562, 0.4647, 0.8869], ["O", 0.9023, 0.0658, 0.8178], ["Mg", 0.2032, 0.2492, 0.6547], ["Zr", 0.8614, 0.6539, 0.587], ["Mg", 0.8334, 0.5835, 0.6796], ["O", 0.6764, 0.5136, 0.6925], ["O", 0.1115, 0.8602, 0.6442], ["O", 0.5003, 0.563, 0.9017], ["Mg", 0.551, 0.3282, 0.8078], ["O", 0.0527, 0.5099, 0.4912], ["Mg", 0.9303, 0.4502, 0.5293], ["O", 0.7354, 0.1587, 0.7294], ["O", 0.4309, 0.0259, 0.8037], ["O", 0.3678, 0.3279, 0.6689], ["O", 0.0162, 0.7832, 0.7299], ["Zr", 0.9067, 0.1345, 0.6918], ["Mg", 0.6092, 0.4687, 0.6328], ["Zr", 0.6309, 0.614, 0.5352], ["O", 0.6966, 0.7239, 0.5819], ["O", 0.8714, 0.8945, 0.4734], ["O", 0.8383, 0.9868, 0.9527], ["O", 0.9961, 0.2852, 0.9504], ["O", 0.0749, 0.1262, 0.6661], ["O", 0.3147, 0.1049, 0.6435], ["Zr", 0.1234, 0.6056, 0.9203], ["O", 0.001, 0.0653, 0.4983], ["Mg", 0.3594, 0.1283, 0.5747], ["Mg", 0.3172, 0.8384, 0.5389], ["O", 0.6215, 0.4878, 0.8155], ["O", 0.1734, 0.6213, 0.7797], ["Zr", 0.2097, 0.7037, 0.8365], ["O", 0.1969, 0.1119, 0.8195], ["Mg", 0.9605, 0.835, 0.6757], ["O", 0.5522, 0.3876, 0.7496], ["O", 0.7437, 0.7393, 0.6979], ["O", 0.9399, 0.5358, 0.725], ["Zr", 0.6123, 0.1544, 0.5459], ["Zr", 0.035, 0.1931, 0.8196], ["Mg", 0.9036, 0.6993, 0.8892], ["O", 0.316, 0.5174, 0.5407], ["O", 0.3497, 0.8179, 0.8348], ["O", 0.7332, 0.9979, 0.5537], ["O", 0.3124, 0.8684, 0.7503], ["O", 0.1377, 0.6202, 0.9893], ["O", 0.6937, 0.1985, 0.4885], ["O", 0.3746, 0.5536, 0.8257], ["O", 0.7038, 0.2858, 0.572], ["O", 0.539, 0.5031, 0.5748], ["O", 0.8367, 0.1491, 0.6354], ["Zr", 0.4796, 0.1836, 0.6565], ["Zr", 0.6997, 0.3472, 0.7166], ["O", 0.1518, 0.383, 0.6948], ["O", 0.5738, 0.9241, 0.726], ["Zr", 0.8977, 0.9603, 0.5425], ["O", 0.6208, 0.106, 0.9745], ["O", 0.7521, 0.6304, 0.8724], ["O", 0.5164, 0.3039, 0.9525], ["O", 0.2653, 0.9847, 0.5679], ["O", 0.5298, 0.9979, 0.5115], ["O", 0.4609, 0.5775, 0.6518], ["Mg", 0.2608, 0.9576, 0.8016], ["O", 0.4564, 0.2367, 0.5391], ["O", 0.6534, 0.926, 0.7973], ["O", 0.3747, 0.3786, 0.4644], ["O", 0.7846, 0.4588, 0.9581], ["O", 0.9451, 0.6857, 0.6447], ["Mg", 0.8867, 0.377, 0.9167], ["O", 0.8323, 0.7889, 0.7845], ["O", 0.931, 0.3227, 0.851], ["O", 0.4784, 0.1105, 0.8858], ["O", 0.626, 0.3041, 0.6561], ["O", 0.1868, 0.2414, 0.4961], ["O", 0.2075, 0.6567, 0.6853], ["O", 0.2954, 0.6725, 0.8974], ["O", 0.7949, 0.3641, 0.775], ["O", 0.2496, 0.7328, 0.5843], ["O", 0.5511, 0.7158, 0.8179], ["Mg", 0.251, 0.4552, 0.7923], ["Mg", 0.4024, 0.3106, 0.7348], ["Zr", 0.4663, 0.7324, 0.8782], ["Zr", 0.6007, 0.2428, 0.8998], ["Zr", 0.8718, 0.0268, 0.8897], ["O", 0.7979, 0.4961, 0.6216], ["O", 0.195, 0.2138, 0.5893], ["O", 0.3226, 0.9999, 0.9492], ["O", 0.8644, 0.8639, 0.8664], ["Mg", 0.9559, 0.891, 0.8115], ["O", 0.6269, 0.1785, 0.811], ["Mg", 0.6683, 0.5376, 0.9158], ["O", 0.9254, 0.5631, 0.8164], ["O", 0.9746, 0.2012, 0.7549], ["Zr", 0.3855, 0.608, 0.587]]}, "structure_after_r2scan": {"lattice_angstrom": [[11.361, 0.0, 0.0], [0.0, 11.361, 0.0], [0.0, 0.0, 31.716]], "sites_fractional": [["Ge", 0.9688, 0.9921, 0.447], ["Ge", 0.2528, 0.2689, 0.4486], ["Ge", 0.9788, 0.4702, 0.4439], ["Ge", 0.2545, 0.7686, 0.4479], ["Ge", 0.4759, 0.9733, 0.4566], ["Ge", 0.7582, 0.2681, 0.4475], ["Ge", 0.4734, 0.4756, 0.44], ["Ge", 0.7557, 0.7799, 0.4505], ["Ge", 0.1216, 0.3707, 0.3997], ["Ge", 0.3722, 0.1214, 0.4104], ["Ge", 0.1169, 0.8797, 0.4046], ["Ge", 0.3665, 0.6296, 0.4032], ["Ge", 0.623, 0.3729, 0.4003], ["Ge", 0.8655, 0.1304, 0.4019], ["Ge", 0.6176, 0.8821, 0.4048], ["Ge", 0.8677, 0.6274, 0.4081], ["Ge", 0.9978, 0.2451, 0.3567], ["Ge", 0.2494, 0.0023, 0.3603], ["Ge", 0.9961, 0.7474, 0.3601], ["Ge", 0.2473, 0.5011, 0.3575], ["Ge", 0.496, 0.2418, 0.3595], ["Ge", 0.745, 0.0005, 0.3579], ["Ge", 0.4999, 0.7496, 0.3589], ["Ge", 0.7489, 0.5035, 0.3587], ["Ge", 0.125, 0.125, 0.3134], ["Ge", 0.375, 0.375, 0.3134], ["Ge", 0.125, 0.625, 0.3134], ["Ge", 0.375, 0.875, 0.3134], ["Ge", 0.625, 0.125, 0.3134], ["Ge", 0.875, 0.375, 0.3134], ["Ge", 0.625, 0.625, 0.3134], ["Ge", 0.875, 0.875, 0.3134], ["Ge", 0.0, 0.0, 0.2687], ["Ge", 0.25, 0.25, 0.2687], ["Ge", 0.0, 0.5, 0.2687], ["Ge", 0.25, 0.75, 0.2687], ["Ge", 0.5, 0.0, 0.2687], ["Ge", 0.75, 0.25, 0.2687], ["Ge", 0.5, 0.5, 0.2687], ["Ge", 0.75, 0.75, 0.2687], ["Ge", 0.125, 0.375, 0.2239], ["Ge", 0.375, 0.125, 0.2239], ["Ge", 0.125, 0.875, 0.2239], ["Ge", 0.375, 0.625, 0.2239], ["Ge", 0.625, 0.375, 0.2239], ["Ge", 0.875, 0.125, 0.2239], ["Ge", 0.625, 0.875, 0.2239], ["Ge", 0.875, 0.625, 0.2239], ["Ge", 0.0, 0.25, 0.1791], ["Ge", 0.25, 0.0, 0.1791], ["Ge", 0.0, 0.75, 0.1791], ["Ge", 0.25, 0.5, 0.1791], ["Ge", 0.5, 0.25, 0.1791], ["Ge", 0.75, 0.0, 0.1791], ["Ge", 0.5, 0.75, 0.1791], ["Ge", 0.75, 0.5, 0.1791], ["Ge", 0.125, 0.125, 0.1343], ["Ge", 0.375, 0.375, 0.1343], ["Ge", 0.125, 0.625, 0.1343], ["Ge", 0.375, 0.875, 0.1343], ["Ge", 0.625, 0.125, 0.1343], ["Ge", 0.875, 0.375, 0.1343], ["Ge", 0.625, 0.625, 0.1343], ["Ge", 0.875, 0.875, 0.1343], ["Ge", 0.0024, 0.9959, 0.088], ["Ge", 0.2561, 0.2471, 0.0898], ["Ge", 0.0024, 0.4966, 0.0899], ["Ge", 0.2525, 0.7495, 0.0867], ["Ge", 0.5046, 0.9953, 0.0875], ["Ge", 0.7547, 0.2492, 0.0906], ["Ge", 0.4999, 0.4977, 0.0899], ["Ge", 0.7502, 0.7536, 0.0887], ["Ge", 0.1302, 0.3704, 0.0457], ["Ge", 0.3824, 0.1251, 0.0435], ["Ge", 0.1293, 0.877, 0.0398], ["Ge", 0.3863, 0.6243, 0.0421], ["Ge", 0.6294, 0.3737, 0.0476], ["Ge", 0.8775, 0.1261, 0.0447], ["Ge", 0.6311, 0.8749, 0.0387], ["Ge", 0.8767, 0.6245, 0.0469], ["Ge", 0.0245, 0.2298, 0.0016], ["Ge", 0.247, 0.02, 0.9969], ["Ge", 0.0157, 0.7247, 0.0006], ["Ge", 0.2452, 0.5049, 0.0017], ["Ge", 0.5318, 0.2334, 0.0007], ["Ge", 0.7461, 0.0243, 0.9957], ["Ge", 0.5259, 0.7263, 0.994], ["Ge", 0.7355, 0.5152, 0.0046], ["Zr", 0.3471, 0.1686, 0.8423], ["O", 0.2502, 0.265, 0.885], ["O", 0.3592, 0.2855, 0.7957], ["Mg", 0.9307, 0.6462, 0.7659], ["Mg", 0.5826, 0.0132, 0.8435], ["O", 0.5386, 0.5036, 0.489], ["Mg", 0.1264, 0.1904, 0.9198], ["Mg", 0.5748, 0.6502, 0.6895], ["O", 0.2021, 0.7289, 0.4969], ["Mg", 0.5693, 0.073, 0.7558], ["O", 0.4713, 0.1515, 0.7157], ["Zr", 0.2951, 0.488, 0.6793], ["O", 0.3433, 0.4724, 0.7413], ["O", 0.87, 0.3109, 0.6868], ["Mg", 0.7862, 0.1696, 0.7866], ["Zr", 0.0709, 0.1873, 0.5442], ["O", 0.919, 0.7983, 0.5631], ["O", 0.9786, 0.7202, 0.9476], ["Zr", 0.736, 0.8605, 0.7362], ["O", 0.1398, 0.1317, 0.9811], ["O", 0.517, 0.0926, 0.5994], ["O", 0.4876, 0.6815, 0.7401], ["O", 0.633, 0.6161, 0.9785], ["Mg", 0.4575, 0.9473, 0.9225], ["O", 0.0641, 0.7058, 0.8737], ["Zr", 0.1163, 0.6617, 0.6236], ["O", 0.7106, 0.0959, 0.886], ["O", 0.9767, 0.5049, 0.9039], ["Mg", 0.6045, 0.8557, 0.5454], ["Zr", 0.4751, 0.8375, 0.7776], ["Zr", 0.782, 0.4472, 0.8314], ["O", 0.0189, 0.1021, 0.8841], ["O", 0.8727, 0.3668, 0.4683], ["O", 0.4724, 0.7814, 0.9469], ["Mg", 0.4286, 0.3914, 0.5254], ["Zr", 0.4901, 0.5439, 0.7794], ["O", 0.9484, 0.3013, 0.5654], ["O", 0.36, 0.871, 0.47], ["Zr", 0.1571, 0.0032, 0.6189], ["O", 0.4662, 0.7284, 0.5511], ["O", 0.0229, 0.5768, 0.5735], ["O", 0.7123, 0.3596, 0.8875], ["Zr", 0.8126, 0.2975, 0.6137], ["Zr", 0.9998, 0.3662, 0.7337], ["Mg", 0.1557, 0.5879, 0.529], ["Mg", 0.7074, 0.7706, 0.8358], ["O", 0.0914, 0.352, 0.7922], ["O", 0.2543, 0.4653, 0.9474], ["O", 0.8605, 0.9478, 0.7018], ["O", 0.0121, 0.0397, 0.5774], ["O", 0.6675, 0.7503, 0.4946], ["O", 0.4715, 0.315, 0.8659], ["O", 0.2296, 0.517, 0.6207], ["Zr", 0.1755, 0.7416, 0.7385], ["O", 0.7901, 0.5472, 0.5351], ["O", 0.1824, 0.4957, 0.8628], ["O", 0.5525, 0.8625, 0.878], ["O", 0.1184, 0.831, 0.8033], ["Mg", 0.0309, 0.4464, 0.8436], ["Zr", 0.3476, 0.4442, 0.8878], ["O", 0.8952, 0.0519, 0.8181], ["Mg", 0.1945, 0.2364, 0.6546], ["Zr", 0.8508, 0.6443, 0.587], ["Mg", 0.8233, 0.5711, 0.6796], ["O", 0.6662, 0.5, 0.6928], ["O", 0.1039, 0.8472, 0.6422], ["O", 0.4912, 0.5447, 0.9024], ["Mg", 0.545, 0.3116, 0.8082], ["O", 0.0465, 0.5028, 0.4915], ["Mg", 0.9263, 0.4445, 0.5311], ["O", 0.727, 0.1455, 0.7281], ["O", 0.4214, 0.0133, 0.8046], ["O", 0.3609, 0.3172, 0.6673], ["O", 0.0106, 0.7686, 0.7293], ["Zr", 0.8985, 0.1205, 0.6912], ["Mg", 0.6002, 0.4572, 0.6328], ["Zr", 0.6222, 0.6036, 0.5349], ["O", 0.687, 0.7157, 0.5808], ["O", 0.8649, 0.8855, 0.4719], ["O", 0.8343, 0.9854, 0.9532], ["O", 0.9919, 0.2755, 0.9506], ["O", 0.0671, 0.1113, 0.6653], ["O", 0.3069, 0.0937, 0.6424], ["Zr", 0.1169, 0.5958, 0.9204], ["O", 0.9939, 0.0558, 0.4973], ["Mg", 0.3509, 0.1181, 0.5725], ["Mg", 0.3089, 0.8257, 0.538], ["O", 0.6158, 0.471, 0.8154], ["O", 0.1675, 0.6064, 0.7799], ["Zr", 0.2019, 0.6892, 0.8364], ["O", 0.1892, 0.0986, 0.82], ["Mg", 0.9556, 0.824, 0.6756], ["O", 0.5452, 0.3717, 0.7498], ["O", 0.7326, 0.7255, 0.6979], ["O", 0.931, 0.5218, 0.7245], ["Zr", 0.6046, 0.1445, 0.5442], ["Zr", 0.0278, 0.1802, 0.8198], ["Mg", 0.8948, 0.6854, 0.8903], ["O", 0.3079, 0.5056, 0.5403], ["O", 0.3441, 0.7996, 0.8328], ["O", 0.724, 0.988, 0.5521], ["O", 0.306, 0.8567, 0.7494], ["O", 0.1354, 0.6177, 0.9895], ["O", 0.6883, 0.191, 0.4868], ["O", 0.3689, 0.5355, 0.8265], ["O", 0.6956, 0.2747, 0.5707], ["O", 0.5307, 0.4924, 0.5744], ["O", 0.8311, 0.1357, 0.6341], ["Zr", 0.4708, 0.1727, 0.6552], ["Zr", 0.6918, 0.3329, 0.7167], ["O", 0.1426, 0.3688, 0.6951], ["O", 0.5657, 0.9103, 0.7262], ["Zr", 0.8893, 0.951, 0.542], ["O", 0.6324, 0.1258, 0.9751], ["O", 0.7438, 0.6151, 0.8728], ["O", 0.5023, 0.3016, 0.9524], ["O", 0.2593, 0.9716, 0.567], ["O", 0.525, 0.9888, 0.5087], ["O", 0.4509, 0.5659, 0.6512], ["Mg", 0.2528, 0.9442, 0.8009], ["O", 0.4479, 0.225, 0.5359], ["O", 0.6439, 0.9085, 0.7975], ["O", 0.3664, 0.3739, 0.4626], ["O", 0.7765, 0.4483, 0.9584], ["O", 0.9353, 0.6748, 0.6444], ["Mg", 0.8805, 0.3656, 0.9173], ["O", 0.8259, 0.7756, 0.7843], ["O", 0.9237, 0.3103, 0.8515], ["O", 0.4709, 0.0943, 0.8868], ["O", 0.6215, 0.2913, 0.6549], ["O", 0.1772, 0.2352, 0.495], ["O", 0.1989, 0.6448, 0.6852], ["O", 0.2863, 0.6623, 0.8969], ["O", 0.79, 0.3496, 0.7743], ["O", 0.2361, 0.716, 0.5811], ["O", 0.5454, 0.6973, 0.8175], ["Mg", 0.2436, 0.4397, 0.7923], ["Mg", 0.3948, 0.2969, 0.7346], ["Zr", 0.459, 0.7116, 0.8769], ["Zr", 0.5928, 0.2266, 0.9023], ["Zr", 0.8645, 0.0152, 0.8893], ["O", 0.7879, 0.4858, 0.6212], ["O", 0.1873, 0.2022, 0.5882], ["O", 0.3101, 0.9889, 0.9493], ["O", 0.856, 0.8508, 0.8671], ["Mg", 0.9489, 0.876, 0.812], ["O", 0.6201, 0.1617, 0.8091], ["Mg", 0.6588, 0.521, 0.9156], ["O", 0.9165, 0.5477, 0.8157], ["O", 0.9655, 0.1863, 0.7547], ["Zr", 0.376, 0.595, 0.5868]]}, "definitions": "The barrier for holes is the channel's valence edge less the insulator's, and that for electrons is the insulator's conduction edge less the channel's. By our own rule, the glass's valence edge passes over one filled level for every 20 anions, which in oxides usually puts it 0.2 to 0.7 eV under the highest, and with nitrogen can put it further. Its conduction edge passes over up to as many empty levels that are spread over fewer than ten atoms.", "run_times": ["r²SCAN and HSE06 on the channel's crystal in our DFT code (8 atoms): 44 s on 16 vCPUs (Intel Xeon).", "melt, quench and vibrations of the glass with PET-MAD, 6 runs (110 atoms): 1,913 to 2,056 s each on 4 vCPUs (AMD EPYC).", "r²SCAN relaxation of the glass in our DFT code, 6 runs (110 atoms): 125 to 583 s each on 16 vCPUs (AMD EPYC).", "levels of the glass in our DFT code, once with HSE06 and twice with dielectric-dependent PBE0, 6 runs (110 atoms): 225 to 669 s each on 16 vCPUs (AMD EPYC).", "melt and quench of the insulator on the channel with PET-MAD, 10 runs (239 atoms): 632 to 1,253 s each on 16 vCPUs (AMD EPYC, Intel Xeon).", "r²SCAN relaxation of the stack in our DFT code, 10 runs (239 atoms): 244 to 863 s each on 16 vCPUs (AMD EPYC, Intel Xeon)."]}